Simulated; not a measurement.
{"formula": "MgCu2Zn", "space_group": "P4/mmm", "property": "orbital make-up of the electronic states", "method": {"name": "r²SCAN, with Löwdin's projections of the states", "program": "our DFT code", "known_error": "In our tests on 61 crystals, our DFT code and VASP agreed within 0.05 eV on a centre and 1 point on a share nine times in ten, but another choice of orbitals often changes a share by 10 to 60% of itself, and typically moves a centre by 0.1 eV, or by 0.3 for an early metal's d and 0.7 for a metal's p."}, "notes": ["Our DFT code projects the states on free atoms' orbitals, made orthogonal by Löwdin's method, and our own script averages over energy, so counts and shares are approximate.", "A shell's centre is the mean energy of the middle 80% of its filled states, over all its element's atoms, and its marks are the means around their 10% and 90% points. Its count includes its share of the bonds, so a formally empty shell has one too.", "In our tests against measurement (in arXiv:1505.05245 and arXiv:2007.11150), r²SCAN put the d states of Zn and Cd 1.6 to 3.2 eV too high.", "Energies are from the Fermi level, and states are counted down to −12 eV, or −17 for Zn 3d. A shell may have gaps between its marks, so its centre is a mean and needn't be a level. Weight in a distant band can pull a mark far out, and the centre too.", "Densities of states are of both spins, and are converged to about 5%, except beside narrow peaks and in dips. Those at the Fermi level are averaged over about 0.1 eV, so beside a steep edge they take in its tail."], "caution": "Some of these results are doubtful; see the notes after them.", "structure": {"cell": {"a": 3.027, "c": 6.006}, "sites": [["Mg", "1a", 0, 0, 0], ["Cu", "2h", 0.5, 0.5, 0.2772], ["Zn", "1b", 0, 0, 0.5]], "relaxed_in": "r²SCAN", "starting_structure": "a calculated one from the Alexandria database"}, "values": {"filled_shells": {"Cu 3d": {"electrons_per_atom": 9.8, "centre_eV": -3.3, "lower_mark_eV": -4.2, "upper_mark_eV": -2.6}, "Zn 3d": {"electrons_per_atom": 10.0, "centre_eV": -7.65, "lower_mark_eV": -7.9, "upper_mark_eV": -7.1}}, "states_at_the_fermi_level_per_eV_per_atom": 0.25, "mean_states_per_eV_per_atom_in_ranges_from_the_fermi_level": {"−1.5 to 0 eV": 0.31, "−0.3 to 0 eV": 0.27, "0 to 0.3 eV": 0.24, "0 to 1.5 eV": 0.22}, "shares_at_the_fermi_level_percent": {"Cu 3d": 12, "Zn 3d": 1, "the rest": 87}, "states_at_the_fermi_level_per_eV_per_atom_of_its_element": {"Cu 3d": 0.06, "Zn 3d": 0.006}}, "ground_state": {"method": "r²SCAN", "program": "our DFT code", "energy_above_hull_meV_per_atom": 69, "magnetic_order": "none"}, "notes_on_the_results": {"notes": ["Within 1.5 eV of the Fermi level the density of states, per eV and atom and averaged over about 0.1 eV, is highest (0.40) at the lower end of that range. Within 1.5 eV of the Fermi level it is lowest (0.18) at the upper end of that range.", "The rest of the states lies in shells that aren't named, such as most elements' outer s, or in no orbital, as between the atoms. At the Fermi level it is so large that the named shells are a poor description. Most metals' empty p shells aren't projected on, so their neighbours' counts and shares take in part of that weight."]}, "run_times": {"this_property": ["Our DFT code, r²SCAN single point with density of states (4 atoms, 864 k-points, 5,324-point k-mesh for the density of states): 16 s on 4 vCPUs (AMD EPYC)."]}}